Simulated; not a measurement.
{"material": "amorphous Hf₉₅Al₅ oxynitride with 14% N", "nominal_atomic_percent": {"Al": 1.76, "Hf": 33.38, "N": 9.08, "O": 55.78}, "how_its_cells_were_made": "The learned potential PET-MAD-S 1.6 cooled 6 melts of about 100 atoms (starting temperature 4300 to 4500 K) at 95 to 98 K/ps, with its pressure corrected to DFT's, to 45% of their starting temperature, and then to 300 K in a few ps. VASP, in r²SCAN+rVV10 without spin, then relaxed each glass's atoms and volume at 0 K. Springs kept the hot anions from pairing. So fast a quench leaves more disorder than a real glass has, and the composition may really crystallise or unmix.", "cell": "Number 2 of 6. One cell's values scatter about the glass's.", "atoms_in_the_cell": {"Al": 3, "Hf": 32, "N": 9, "O": 55}, "structure": {"method": "A learned potential's quench, last relaxed in r²SCAN+rVV10 by our DFT code.", "cubic_cell_side_angstrom": 10.789, "positions_angstrom": {"Al": [[5.1, 1.29, 6.31], [6.8, 6.01, 10.64], [7.14, 9.65, 7.15]], "Hf": [[10.65, 3.86, 0.57], [4.66, 6.23, 3.18], [9.9, 3.12, 5.21], [1.15, 3.96, 8.1], [9.55, 8.64, 2.0], [6.36, 9.17, 1.6], [1.91, 1.62, 5.36], [9.07, 9.13, 9.38], [7.1, 6.71, 7.75], [9.76, 10.54, 5.71], [0.48, 6.79, 9.98], [6.04, 1.54, 9.0], [8.48, 3.91, 8.67], [4.77, 4.53, 8.43], [3.78, 0.07, 1.97], [1.74, 8.77, 4.45], [3.15, 10.31, 7.99], [4.16, 7.65, 6.69], [7.37, 7.87, 4.54], [0.27, 6.03, 3.12], [0.72, 0.97, 2.58], [10.61, 0.9, 8.49], [10.47, 6.86, 6.37], [2.59, 2.15, 10.41], [7.31, 0.69, 3.88], [3.17, 3.41, 2.7], [8.74, 1.04, 0.75], [6.14, 3.04, 1.09], [2.47, 5.21, 5.49], [8.08, 5.08, 2.98], [6.17, 3.99, 5.5], [4.23, 7.61, 10.47]], "N": [[9.06, 1.3, 4.59], [7.14, 4.85, 1.22], [6.8, 4.72, 7.31], [6.08, 8.03, 6.38], [5.4, 6.23, 9.32], [0.77, 2.4, 9.51], [9.05, 10.35, 7.65], [1.89, 3.41, 6.26], [8.88, 6.96, 3.15]], "O": [[2.96, 3.87, 9.18], [2.15, 5.05, 3.36], [3.89, 1.0, 9.24], [8.46, 6.92, 6.21], [1.22, 6.82, 4.92], [2.96, 9.56, 3.14], [1.86, 3.4, 1.14], [8.86, 3.02, 10.5], [7.66, 9.87, 5.43], [9.98, 10.58, 2.15], [9.82, 0.13, 10.13], [0.55, 8.09, 2.79], [2.34, 7.23, 9.93], [1.32, 10.43, 8.54], [6.46, 5.74, 4.29], [0.89, 10.69, 4.45], [6.01, 1.84, 4.96], [2.71, 9.04, 6.3], [5.84, 7.91, 3.17], [5.72, 3.37, 9.88], [2.94, 1.54, 3.49], [4.89, 4.25, 2.27], [10.34, 5.14, 4.97], [4.2, 4.26, 4.67], [7.49, 1.97, 2.27], [10.33, 2.08, 1.47], [3.65, 7.08, 4.73], [10.12, 8.15, 0.13], [8.07, 9.67, 0.58], [10.19, 7.65, 8.36], [5.64, 0.02, 2.71], [3.94, 6.73, 1.45], [9.89, 4.38, 2.48], [5.86, 0.12, 7.41], [1.23, 5.85, 7.31], [0.18, 1.29, 6.48], [6.77, 1.14, 10.77], [7.29, 8.64, 8.67], [3.46, 0.73, 6.31], [3.9, 5.66, 6.95], [2.0, 0.62, 1.01], [0.67, 2.55, 3.95], [4.53, 9.5, 0.62], [7.74, 2.13, 8.24], [4.11, 8.69, 8.53], [4.2, 2.1, 1.18], [6.39, 7.57, 0.48], [9.9, 3.61, 7.27], [5.12, 2.76, 7.24], [8.1, 5.88, 9.42], [7.99, 3.76, 4.65], [7.88, 9.44, 3.1], [10.55, 8.68, 5.52], [0.45, 5.84, 1.03], [10.61, 4.9, 9.5]]}}, "density": {"method": "The volume that VASP's r²SCAN+rVV10 gave after the learned potential's quench.", "known_error": "It was 4% from the measured density (root mean square) in 45 oxide glasses and dense films.", "g_per_cm3": 8.99}, "thermal_conductivity": {"method": "Calculated by the harmonic theory of Allen and Feldman, in r²SCAN+rVV10 without spin, by our plane-wave PAW DFT code. That relaxed the cell's atoms again at its volume, to 0.003 eV/Å, and found its force constants by perturbation theory, at 500 eV and Γ. They were interpolated to 4×4×4 wavevectors, with the long-ranged forces of the Born charges. A mode's diffusivity sums its couplings to the others by the heat flux, and we gave that sum's delta function a Gaussian's standard deviation of 1.1 meV, which is four spacings of the lower half of the modes. The modes have Bose–Einstein statistics, and the structure is frozen at every temperature. Anharmonicity, the long free paths of sound waves, any electrons' heat and a film's interfaces are left out.", "known_error": "It usually reads low, and it failed its check on films. For about 55 bulk oxide glasses at room temperature, it gave a median 0.8 of the measured value, and 0.65 to 1.1 for eight in ten. About a quarter of those were measured as diffusivities, which we multiplied by our own heat capacities. For 19 oxide and nitride films the median was 0.8 too, but that range was 0.5 to 1.6, and it predicted the changes between one laboratory's films no better than assuming none. In–Zn and In–Ga–Zn oxides read 0.45 to 0.75, and no oxide of Hf or Zr could be checked. Other temperatures are nearly unchecked, and the cold values can be much lower still, as Si₃N₄'s was at 100 K.", "at_300_k_w_per_m_k": 0.808, "along_x_y_and_z_at_300_k_w_per_m_k": [0.761, 0.837, 0.826], "by_temperature_w_per_m_k": {"100 K": 0.404, "150 K": 0.552, "200 K": 0.664, "250 K": 0.748, "300 K": 0.808, "400 K": 0.885, "500 K": 0.929, "600 K": 0.955}}, "dielectric_response": {"method": "Perturbation theory in r²SCAN+rVV10 by our DFT code, on a shifted 2×2×2 mesh, with the ions' part from the harmonic modes at Γ. One soft mode can dominate that part in a cell.", "known_error": "These weren't themselves checked against measurements. In 356 oxide cells both constants were a median 2% above those of a method in VASP, whose static constant erred by about 25% against measured oxides. That one was 1.6 to 1.8 times too high for five of nine films with much La or Zr, and only 0.4 to 0.6 of the four highest measured constants, those of Nb₂O₅, SrTa₂O₆, LaLuO₃ and a bismuth borate.", "electronic_dielectric_constant": 4.58, "static_dielectric_constant": 18.8, "mean_born_charges_e": {"Al": 2.88, "Hf": 4.93, "N": -3.08, "O": -2.52}}, "run_times": ["r²SCAN+rVV10 relaxation, perturbation theory with a field and Allen–Feldman sums in our DFT code (99 atoms): 818 s on 16 vCPUs (AMD EPYC)."]}